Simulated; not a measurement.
{"fragment": "SiH3", "formula": "SiH3", "covered_by": "Si*, 12 in the cell, or 10.7 a nm²", "face": "Mo(110)", "about": "Part of a network of reactions for the thermal atomic layer deposition of Mo on itself. The slab was cut from the crystal at rev-vdW-DF2's lattice (a = 3.149 Å), and is 6.7 Å thick, with its lowest 50% of atoms held. In rev-vdW-DF2's tests of this slab with Cl, CO and an adatom, a finer k-mesh than the energies' moved an energy of adsorption by up to 0.03 eV (1.5%), a wider cell (where the site was the same) by 0.02 eV (0.8%), and more held layers by 0.02 eV (0.9%), where the percentages are of those energies' mean size. ", "method": "Plane-wave PAW DFT in our DFT code. rev-vdW-DF2 made the structures and vibrations, from starts that learned potentials proposed, and r²SCAN+rVV10, optB88-vdW and RPBE are single points on those structures. optB88-vdW is close kin to rev-vdW-DF2, so their agreement shows little. RPBE has no dispersion, so it binds large fragments too weakly, to the slab and to each other. A star marks what is adsorbed. Energies are electronic, with no zero-point energy unless they say so. PET-MAD ran with D3 dispersion. The slab is Mo64, with its lowest 32 atoms held, in a cell of 1.12 nm² by 25 Å, with a dipole correction. Its k-mesh is 2×2 shifted for structures and 3×3 for energies, which are extrapolated from a Gaussian smearing of 0.2 eV. Each energy had a search for lower electronic states. rev-vdW-DF2's also tested for a magnet, and the other methods have spin only where it found one. In a bond or a structure the slab's atoms are marked (s) and the layer's (l), and z is from the slab's highest atom under the layer alone. Atoms count as bonded within 1.22 times the sum of their covalent radii plus 0.1 Å, and hollows of different stacking aren't told apart. Wavenumbers are with the slab held still, so by the reduced mass the stretch of a bond to one of its atoms is too low, by up to about half where that atom is much the lighter. The layer is held still too, so the stretch of a heavy atom's bond to one of its light atoms can be several times too low. The layer serves as the surface. Its atoms stay near their places in the lowest arrangement found in which all touch the slab, and none of the slab's moves by over about 1.8 Å. Each energy is taken against that layer alone. Whatever the equation names is added to the whole layer. Whether such a layer would form, or last at a process's temperature, isn't tested here.", "the_layer_alone_in_rev-vdW-DF2": {"copies_by_their_bonds": {"Si to 4 Mo": 8, "Si to 3 Mo": 4}, "contacts_of_bonding_length_between_copies": {"Si–Si": 12}}, "known_errors": ["Against 9 binding energies of H, O and small molecules on Ru, Rh and Ir, derived from measurements, the mean absolute error was 0.33 eV (29% of the mean size) in rev-vdW-DF2, 0.49 (43%) in r²SCAN+rVV10, 0.33 (29%) in optB88-vdW and 0.29 (25%) in RPBE. In rev-vdW-DF2, all of them were too strong. RPBE's error is mostly that of NH₃ and two alkanes, which it binds too weakly or not at all. In rev-vdW-DF2, 7 differences between them of over 0.2 eV (0.61 on average) were 25% off, and 100% had the right sign. So rev-vdW-DF2 missed our pass mark (0.2 eV and 25%, with differences under 50% off and 85% right in sign). Trends between faces are barely tested. No measured case had a halogen, a precursor or a large ligand, or was on Mo or a compound.", "That check is of clean faces. Among spectators only two values were checked, water's binding among O on Ru and CO's barrier to burning among O on Rh (with 0.44 of a layer, against the measured 0.5), and the mean absolute error was 0.18 eV (20% of the mean size) in rev-vdW-DF2, 0.33 (37%) in r²SCAN+rVV10, 0.18 (21%) in optB88-vdW and 0.27 (30%) in RPBE. These are too few for a pass.", "A lower arrangement may exist. A fragment that is no step's reactant has seldom had such a start.", "Of 161 random states and tops on covered faces, a search twice as long from another seed found one lower by over 0.1 eV for 29 (18%), by 1.12 eV at most, and only a higher one for 25. It found one for 1 of the 2 that had none.", "In 14 random cases with no spin in the narrower cells, VASP's r²SCAN+rVV10 gave the saddles' heights over their two ends within 0.008 eV of this program's on average (1.0% of their mean size), and 0.04 eV at worst."], "search": "The learned potential PET-MAD relaxed 32 starts, and then 16 changes to the lowest. Another learned potential relaxed the lowest again, with more starts. DFT relaxed 3 of the proposed structures.", "reaction": "SiH4(g) → SiH3* + 0.5 H2(g)", "its_energy_eV": {"covered": {"rev-vdW-DF2": -0.79, "r²SCAN+rVV10": -0.9, "optB88-vdW": -0.77, "RPBE": -0.43, "range": "0.47 eV, 65% of their mean size (0.13 eV without RPBE)", "signs": "agree"}, "clean": {"rev-vdW-DF2": -2.11, "r²SCAN+rVV10": -2.36, "optB88-vdW": -1.95, "RPBE": -1.61}}, "rise_from_the_clean_face_eV": {"rev-vdW-DF2": 1.33, "r²SCAN+rVV10": 1.46, "optB88-vdW": 1.18, "RPBE": 1.17, "range": "0.29 eV, 23% of their mean size (0.28 eV without RPBE)", "signs": "agree"}, "in_rev-vdW-DF2": {"bonded": "Si to 1 Si", "bonded_on_the_clean_face": "Si to 3 Mo; H to 1 Mo (×2)", "bonds_to_the_slab_Å": {"Si1–Si(l)": [2.36]}, "own_bonds_Å": {"Si1–H2": 1.49, "Si1–H3": 1.49, "Si1–H4": 1.49}, "bader_charge_e": 0.17, "bader_charges_e": {"Si1": 2.09, "H2": -0.64, "H3": -0.64, "H4": -0.64}, "work_function_eV": {"the_layer_alone": 5.19, "with_it": 5.03}, "wavenumbers_cm-1": "50 90 133 283 477 488 821 890 900 2137 2152 2157", "structure_Å": "Si1 0.00 0.00 4.18; H2 0.51 1.29 4.74; H3 -1.39 -0.24 4.66; H4 0.88 -1.13 4.60; Si(l) 0.03 0.11 1.83"}, "run_times": ["a search for a fragment's layers with the learned potential PET-MAD (89 atoms): 1,412 s on 16 vCPUs (AMD EPYC).", "anneals by molecular dynamics, and relaxations with a learned potential, and not DFT (76 atoms): 113 s on one shared H100.", "relaxations with a learned potential, and not DFT, 2 runs (76 to 80 atoms): 1 to 11 s each on one shared H100.", "rev-vdW-DF2 relaxation of a slab in our DFT code, 8 runs (76 to 80 atoms): 47 to 154 s each on 16 vCPUs (AMD EPYC, Intel Xeon).", "rev-vdW-DF2 single point on a slab in our DFT code, with a search for lower electronic states, 4 runs (76 to 80 atoms): 22 to 254 s each on 16 vCPUs (AMD EPYC).", "a search for a fragment's poses with the learned potential PET-MAD (80 atoms): 84 s on 16 vCPUs (AMD EPYC).", "r²SCAN+rVV10 single point on a slab in our DFT code, with a search for lower electronic states, 2 runs (76 to 80 atoms): 135 to 166 s each on 16 vCPUs (AMD EPYC).", "optB88-vdW single point on a slab in our DFT code, with a search for lower electronic states, 2 runs (76 to 80 atoms): 41 to 55 s each on 16 vCPUs (AMD EPYC).", "RPBE single point on a slab in our DFT code, with a search for lower electronic states, 2 runs (76 to 80 atoms): 37 to 73 s each on 16 vCPUs (AMD EPYC, Intel Xeon).", "rev-vdW-DF2 force constants of an adsorbate by finite differences in our DFT code (80 atoms): 231 s on 16 vCPUs (AMD EPYC)."]}